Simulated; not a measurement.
{"formula": "C31H32BrN3O3", "space_group": "P1", "property": "Bader charges", "method": {"name": "r²SCAN+rVV10, with Bader's analysis of the density", "program": "our DFT code", "known_error": "In our tests on over 100 crystals, our DFT code's and VASP's mean charges of an element differed by 0.01 e in the median, and by about 0.3 e at most, in perchlorates, where our DFT code's match a calculation with all the electrons."}, "notes": ["Sites are numbered by element in the order of the structure's list, and are given only where an element's atoms differ by 0.05 e or more.", "A Bader charge is not an oxidation state: in a salt it's usually smaller, and in an alloy it also counts how the atoms share the space.", "Our own script averages the atoms' charges, and gives any maximum of the density on a bond between two like atoms of a non-metal or metalloid to those atoms.", "The remaining notes are on the crystal's structure and ground state.", "In a crystal of molecules, the gap in r²SCAN+rVV10 was typically 35 to 45% narrower than by G₀W₀ in our tests."], "structure": {"cell": {"a": 7.707, "b": 9.279, "c": 9.648, "alpha": 90.07, "beta": 102.97, "gamma": 104.33}, "sites": [["C", "1a", 0, 0, 0], ["C", "1a", 0.0068, 0.2516, 0.4718], ["C", "1a", 0.0964, 0.6088, 0.1713], ["C", "1a", 0.1441, 0.6937, 0.4907], ["C", "1a", 0.1496, 0.3017, 0.7657], ["C", "1a", 0.1681, 0.8165, 0.0071], ["C", "1a", 0.2018, 0.6804, 0.0638], ["C", "1a", 0.2332, 0.4127, 0.2879], ["C", "1a", 0.2714, 0.2931, 0.6646], ["C", "1a", 0.2883, 0.6571, 0.4219], ["C", "1a", 0.3069, 0.3461, 0.4268], ["C", "1a", 0.3314, 0.628, 0.0186], ["C", "1a", 0.3748, 0.9241, 0.3462], ["C", "1a", 0.3869, 0.8439, 0.8771], ["C", "1a", 0.4183, 0.7888, 0.3753], ["C", "1a", 0.4266, 0.707, 0.9209], ["C", "1a", 0.4835, 0.9266, 0.7832], ["C", "1a", 0.4863, 0.0326, 0.2827], ["C", "1a", 0.5572, 0.6547, 0.8675], ["C", "1a", 0.5792, 0.7669, 0.3453], ["C", "1a", 0.5851, 0.2777, 0.0099], ["C", "1a", 0.6103, 0.8747, 0.7309], ["C", "1a", 0.6117, 0.367, 0.1329], ["C", "1a", 0.6438, 0.7377, 0.7731], ["C", "1a", 0.6439, 0.0085, 0.2503], ["C", "1a", 0.6919, 0.8753, 0.2836], ["C", "1a", 0.723, 0.3001, 0.9347], ["C", "1a", 0.7761, 0.4744, 0.1818], ["C", "1a", 0.8863, 0.4092, 0.9832], ["C", "1a", 0.8891, 0.2564, 0.5774], ["C", "1a", 0.9159, 0.4954, 0.1082], ["H", "1a", 0.0089, 0.1348, 0.451], ["H", "1a", 0.065, 0.5905, 0.5238], ["H", "1a", -0.0149, 0.0035, 0.8852], ["H", "1a", 0.0577, 0.6997, 0.2181], ["H", "1a", 0.1118, 0.0929, 0.0546], ["H", "1a", 0.0492, 0.7466, 0.4203], ["H", "1a", 0.1459, 0.4187, 0.7788], ["H", "1a", 0.211, 0.7691, 0.5848], ["H", "1a", 0.2007, 0.2627, 0.8698], ["H", "1a", 0.2506, 0.944, 0.3685], ["H", "1a", 0.2816, 0.177, 0.6532], ["H", "1a", 0.3114, 0.2331, 0.3957], ["H", "1a", 0.3705, 0.6011, 0.4997], ["H", "1a", 0.3626, 0.5256, 0.0575], ["H", "1a", 0.4098, 0.3644, 0.707], ["H", "1a", 0.4484, 0.408, 0.4765], ["H", "1a", 0.4467, 0.1348, 0.2552], ["H", "1a", 0.4527, 0.031, 0.7507], ["H", "1a", 0.4593, 0.1899, 0.9748], ["H", "1a", 0.5027, 0.3529, 0.1893], ["H", "1a", 0.5883, 0.5509, 0.9017], ["H", "1a", 0.6129, 0.6611, 0.3675], ["H", "1a", 0.684, 0.9382, 0.6584], ["H", "1a", 0.7071, 0.2317, 0.8394], ["H", "1a", 0.7279, 0.0927, 0.1986], ["H", "1a", 0.7531, 0.18, 0.5401], ["H", "1a", 0.8142, 0.8552, 0.2577], ["H", "1a", 0.7976, 0.5421, 0.2791], ["H", "1a", 0.872, 1.0041, 1.0278], ["H", "1a", 0.8728, 0.37, 0.5893], ["H", "1a", 0.9459, 0.2925, 0.3709], ["H", "1a", 0.9934, 0.4249, 0.9252], ["O", "1a", 0.0338, 0.8609, 0.0488], ["O", "1a", 0.1958, 0.3381, 0.1746], ["O", "1a", 0.9678, 0.2111, 0.7126], ["N", "1a", 0.1929, 0.3446, 0.5278], ["N", "1a", 0.2047, 0.5507, 0.2954], ["N", "1a", 0.2578, 0.8966, 0.922], ["Br", "1a", 0.8163, 0.6667, 0.6961]], "relaxed_in": "r²SCAN+rVV10", "starting_structure": "a measured one from the Crystallography Open Database"}, "values": {"mean_charges_e": {"C": 0.19, "H": 0.04, "O": -1.17, "N": -1.2, "Br": -0.11}, "charges_of_unlike_sites_e": {"C1": 0.42, "C2": 0.34, "C3": 0.36, "C4": -0.03, "C5": 0.51, "C6": 1.26, "C7": 0.0, "C8": 1.5, "C9": 0.35, "C10": 0.36, "C11": 0.35, "C12": -0.03, "C13": -0.05, "C14": 0.53, "C15": -0.02, "C16": 0.0, "C17": -0.03, "C18": -0.04, "C19": 0.01, "C20": -0.04, "C21": -0.06, "C22": 0.0, "C23": -0.06, "C24": -0.12, "C25": -0.04, "C26": -0.04, "C27": -0.04, "C28": -0.06, "C29": -0.01, "C30": 0.51, "C31": -0.01, "H1": 0.0, "H2": 0.03, "H3": 0.08, "H4": 0.06, "H5": 0.07, "H6": -0.01, "H7": 0.01, "H8": 0.04, "H9": 0.05, "H10": 0.04, "H11": -0.01, "H12": 0.02, "H13": 0.05, "H14": 0.1, "H15": 0.03, "H16": 0.03, "H17": 0.05, "H18": 0.05, "H19": 0.07, "H20": 0.06, "H21": 0.09, "H22": 0.03, "H23": 0.08, "H24": 0.06, "H25": 0.06, "H26": 0.03, "H27": 0.04, "H28": 0.03, "H29": 0.04, "H30": 0.01, "H31": 0.04, "H32": 0.07, "O1": -1.17, "O2": -1.23, "O3": -1.12, "N1": -1.09, "N2": -1.21, "N3": -1.32}, "mean_basin_volumes_Å3": {"C": 9.5, "H": 6.7, "O": 15.2, "N": 12.3, "Br": 37.4}}, "ground_state": {"method": "r²SCAN+rVV10", "program": "our DFT code", "energy_above_hull_meV_per_atom": 206, "magnetic_order": "none"}, "notes_on_the_results": {"notes": ["The basins leave out 3% of the cell, where the density is under 0.001 electrons per bohr³.", "The remaining notes are on the crystal's structure and ground state.", "Its volume ends 6% smaller than in the measured structure from which it began. The calculation leaves out thermal and zero-point expansion."]}, "run_times": {"this_property": ["Our DFT code, r²SCAN+rVV10 single point with Bader charges (70 atoms, 72 k-points): 36 s on 16 vCPUs (AMD EPYC)."]}}